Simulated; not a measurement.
{"formula": "BaSrTeSe", "space_group": "R3m", "property": "electronic permittivity and Born charges", "method": {"name": "HSE06 perturbation theory, with the ions held, on the structure from r²SCAN+rVV10", "program": "dft", "known_error": "In our tests of HSE06 on 19 crystals without moments, the electronic permittivity was typically 2% from the measured one, and at worst 35% too low."}, "notes": ["The indices and the reflectance, at normal incidence, hold well below the gap and above the vibrations, and the polarisability is by Clausius and Mossotti's relation.", "Tensors have x along a and y in the plane of a and b, and a Born tensor is that of the atom at its site's listed position, with a row for each direction of the field.", "The structure's stability wasn't tested in HSE06.", "The values leave out spin–orbit coupling.", "The remaining notes are on the crystal's structure and ground state.", "The gap in r²SCAN+rVV10 is typically 20 to 30% too narrow, by our tests.", "With spin–orbit coupling a gap in r²SCAN+rVV10 is usually too narrow, so it needn't be nearer the real one than the gap without."], "caution": "Some of these results are doubtful; see the notes after them.", "structure": {"cell": {"a": 4.682, "c": 23.055}, "sites": [["Ba", "3a", 0, 0, 0], ["Sr", "3a", 0, 0, 0.49], ["Te", "3a", 0, 0, 0.2403], ["Se", "3a", 0, 0, 0.749]], "relaxed_in": "r²SCAN+rVV10", "starting_structure": "a calculated one from the Alexandria database"}, "values": {"electronic_permittivity": 5.04, "refractive_index": 2.25, "principal_refractive_indices": [2.245, 2.245, 2.245], "birefringence": 0.0, "reflectance_below_the_gap": 0.147, "electronic_polarisability_Å3_per_formula_unit": 20.0, "electronic_permittivity_tensor": [[5.04, 0, 0], [0, 5.04, 0], [0, 0, 5.04]], "born_charges_e": [{"site": "Ba", "mean": 2.53, "tensor": [[2.5, 0, 0], [0, 2.5, 0], [0, 0, 2.6]]}, {"site": "Sr", "mean": 2.38, "tensor": [[2.39, 0, 0], [0, 2.39, 0], [0, 0, 2.35]]}, {"site": "Te", "mean": -2.36, "tensor": [[-2.35, 0, 0], [0, -2.35, 0], [0, 0, -2.39]]}, {"site": "Se", "mean": -2.55, "tensor": [[-2.55, 0, 0], [0, -2.55, 0], [0, 0, -2.56]]}]}, "ground_state": {"method": "r²SCAN+rVV10", "program": "dft", "energy_above_hull_meV_per_atom": 39, "magnetic_order": "none"}, "notes_on_the_results": {"notes": ["Those differ slightly, which adds to the error of any difference between the runs, and can by itself fail a check.", "The field's k-mesh was a little too coarse. So HSE06's response is corrected by two thirds of the change that r²SCAN shows from that mesh to a converged one, since HSE06's electronic permittivity changed by about that share in our tests. Uncorrected, the mean electronic permittivity is 4.94."]}, "run_times": {"this_property": ["HSE06 single point (4 atoms, 32 k-points): 5 s on 16 vCPUs (AMD EPYC).", "HSE06 DFPT permittivity and Born charges with their ground state (4 atoms, 32 k-points): 1.9 min on 16 vCPUs (AMD EPYC).", "r²SCAN DFPT permittivity and Born charges with their ground state (4 atoms, 32 k-points): 52 s on 4 vCPUs (Intel Xeon).", "r²SCAN DFPT permittivity and Born charges with their ground state (4 atoms, 108 k-points, further k-points of its own for the field's response): 67 s on 4 vCPUs (Intel Xeon).", "Together these used 40 vCPU-minutes."]}}